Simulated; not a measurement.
{"formula": "RbMnP2O7", "space_group": "P2_1/c", "property": "magnetic ground state among collinear orders", "method": {"name": "r²SCAN+U (U = 1.7 eV on Mn)", "program": "dft", "known_error": "On oxides and halides with a U in our tests, it told rightly whether a magnet has a net moment or is an antiferromagnet in 158 of 184, missed measured ordered moments by 0.3 μB on average, and gave an order to 10 of 11 that really have none. Its competing phases and elements may have used one too. Put on one zero, their energies agreed within 0.13 meV per atom in nine of ten, but about one magnetic run in fifty ended in another state."}, "notes": ["The moments are spins alone, and a site's is that within a sphere whose radius is about 0.4 of its atom's shortest bond.", "A label such as O3 counts that element's sites, in the structure's order.", "In our tests on oxides, the gap in r²SCAN with a U missed measured ones by 0.5 eV on average, and was about as often too wide as too narrow."], "caution": "Some of these results are doubtful; see the notes after them.", "values": {"magnetic_order": "antiferromagnetic", "kind_of_order_is_decided_in_this_method": true, "net_moment_μB_per_formula_unit": 0.0, "site_moments_μB": {"Mn": [3.38, -3.38], "O3": [0.03, -0.03]}, "list_of_orders": [{"order": "the ground state's order (spins opposed in all of the Mn–Mn pairs at 5.24 Å, all at 5.27 Å and all at 5.31 Å)", "energy_meV_per_magnetic_atom": -2.6}, {"order": "parallel spins", "energy_meV_per_magnetic_atom": 0}, {"order": "spins opposed in all of the Mn–Mn pairs at 5.24 Å, all at 5.27 Å and none at 5.31 Å", "energy_meV_per_magnetic_atom": 0.7}, {"order": "spins opposed in half of the Mn–Mn pairs at 5.24 Å, all at 5.27 Å and all at 5.31 Å", "energy_meV_per_magnetic_atom": 0.7}]}, "structure": {"cell": {"a": 7.395, "b": 9.727, "c": 8.714, "beta": 105.44}, "sites": [["Rb", "4e", 0.1815, 0.1874, 0.0436], ["Mn", "4e", 0.2363, 0.6008, 0.2567], ["P", "4e", 0.131, 0.5952, 0.8312], ["P", "4e", 0.4341, 0.6311, 0.69], ["O", "4e", 0.0121, 0.5029, 0.2732], ["O", "4e", 0.0868, 0.7381, 0.7544], ["O", "4e", 0.1441, 0.5922, 0.0038], ["O", "4e", 0.3259, 0.6038, 0.5218], ["O", "4e", 0.3298, 0.5497, 0.805], ["O", "4e", 0.3653, 0.0758, 0.7625], ["O", "4e", 0.4447, 0.7173, 0.2439]], "relaxed_in": "r²SCAN+U (U = 1.7 eV on Mn)", "starting_structure": "a calculated one from the Materials Project"}, "ground_state": {"method": "r²SCAN+U", "program": "dft", "energy_above_hull_meV_per_atom": 0}, "notes_on_the_results": {"notes": ["By their coarse meshes of k-points, the list's energies can be several meV off.", "Spins are opposed in all of the Mn–Mn pairs at 5.24 Å and in all at 5.27 Å. The spins form alternating (001) layers, 4.2 Å apart.", "This is the lowest state found from 13 collinear starts. The list's distances and energies, per Mn, are from rougher runs with fewer k-points, on the structure relaxed from parallel spins. With the full k-points, and relaxed only where that promised a gain, this state lies 2.6 meV per Mn below parallel spins. Relaxing this order promised next to no gain, so its structure is the one to which the parallel start relaxed. The list leaves out further states, from +1.1 up.", "The electrons with a U may settle in several states, and this is the lowest that a search found in this cell."]}}